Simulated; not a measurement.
{"formula": "NbCoRu", "space_group": "P6_3/mmc", "property": "Mössbauer parameters", "of": {"nucleus": "99Ru"}, "method": {"name": "r²SCAN", "program": "dft", "known_error": "In our tests its isomer shifts missed 11 measured ones by 0.06 mm/s on average, of a range of 1.9."}, "notes": ["The parameters are for atoms at rest. Velocities are for the γ ray of 89.4 keV. The coupling is eQVzz, for the excited level's tabulated quadrupole moment Q of +231 mb (Stone, IAEA, INDC(NDS)-0833, 2021).", "The hyperfine field rests on the calculated magnetic order, leaves out its orbital and dipolar parts, which can be as large, and isn't given as a value. In our tests on two oxides, with parallel spins, it was 0.9 and 2.9 times the measured one.", "The isomer shift is against Ru metal, from the density at the nucleus by a straight line that is fitted to the measured shifts of 11 sites. Four of those are complex ions, which we calculated in salts of our own choice. We haven't compared this nucleus's calculated couplings with measured ones.", "The gradients are those of the magnetic state, whose order, uneven filling of the orbitals or slight distortion can give a site a gradient or an asymmetry that the structure's symmetry forbids.", "The remaining notes are on the crystal's structure and ground state.", "r²SCAN puts the magnetic metals Cr, Fe and Co too low in energy beside many of their compounds, so one that has been made can seem unstable, most of all where that element is among its competing phases.", "r²SCAN can give a metal moments that are too large, or that the real one lacks, and can choose the wrong order."], "caution": "Some of these results are doubtful; see the notes after them.", "values": {"sites": {"Ru": {"isomer_shift_mm_per_s": 0.06, "quadrupole_coupling_mm_per_s": -0.02, "contact_hyperfine_field_T": null}}}, "structure": {"cell": {"a": 4.227, "c": 5.301}, "sites": [["Nb", "2c", "1/3", "2/3", 0.25], ["Co", "2d", "1/3", "2/3", 0.75], ["Ru", "2a", 0, 0, 0]], "relaxed_in": "r²SCAN", "starting_structure": "a calculated one from the Open Quantum Materials Database"}, "ground_state": {"method": "r²SCAN", "program": "dft", "energy_above_hull_meV_per_atom": 36, "magnetic_order": "antiferromagnetic"}, "notes_on_the_results": {"notes": ["At Ru, a coarser mesh of k-points changes the quadrupole coupling by 0.01 mm/s.", "So its gradient, in 10²¹ V/m², isn't given as a value: Vzz = −0.30 along c (towards a neighbouring Ru) and η = 0.", "At Ru the calculation gives a contact hyperfine field of zero.", "By Löwdin's projections, Ru's d orbitals hold 7.33 electrons, and dxy + dx²−y² − (dxz + dyz)/2 − dz² is +0.08, with z along the axis of Vzz. These counts move charge from anions to cations, so they compare only between sites with like neighbours, and to about 0.03 electron. A positive imbalance makes Vzz more positive, but uneven p orbitals, which aren't counted, often outweigh it."]}, "run_times": {"this_property": ["r²SCAN single point with electric field gradients (6 atoms, 5,776 k-points, spin-polarised): 98 s on 16 vCPUs (AMD EPYC).", "r²SCAN single point with electric field gradients (6 atoms, 2,700 k-points, spin-polarised): 3.1 min on 4 vCPUs (AMD EPYC).", "r²SCAN single point (6 atoms, 1,440 k-points, spin-polarised): 2.3 min on 4 vCPUs (AMD EPYC).", "Together these used 48 vCPU-minutes."]}}